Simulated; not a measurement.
{"formula": "La2Au4Al3", "space_group": "Cmce", "property": "optical response and colour of a metal", "method": {"name": "r²SCAN", "program": "dft", "known_error": "In our tests on 21 metals, its reflectance near 633 nm missed the measured one by 4 percentage points in the median, but by 19 to 28 in copper, TiN and AuAl₂, and in an earlier test by 38 in VN."}, "notes": ["The spectrum is that of independent particles, without local fields or spin–orbit coupling. The free electrons' damping isn't calculated, but taken as 0.1 eV. The transitions between bands are smeared by 0.1 eV, and their lifetimes, which would smooth peaks and dips, are left out.", "A reflectance is a flat surface's at normal incidence, and the colour is that of its mirror reflection in daylight. They and ε are means over polarisations. The film is free-standing and has that mean ε, and the sunlight is AM1.5G. The sphere is far smaller than the wavelength, and a value for a range is a mean over photon energy.", "r²SCAN puts the filled d bands of Au too high, so any transitions from them begin too low, in a true metal by some tenths of an eV. r²SCAN misplaces the f levels of La, so the transitions from or to them are unreliable.", "The lowest plasmon is taken as the first energy at which ε₁ rises through zero with an ε₂ under 2, or under 5 if that zero is sharp. The strongest peak of energy loss can lie far higher. Over 8 eV ε₁ often grazes zero, so the plasmon can be many eV wide, and another zero could have counted. Its energy hasn't been tested against measurement."], "values": {"unscreened_plasma_energy_of_free_electrons_eV": 2.85, "least_unscreened_plasma_energy_over_polarisations_eV": 2.66, "polarisation_of_plasmon_and_onset": "along a", "lowest_plasmon_eV": 12.57, "interband_onset_eV": null, "reflectance_percent": {"450 nm": 57, "550 nm": 62, "633 nm": 66, "650 nm": 66}, "permittivity_at_633_nm": {"ε1": -11, "ε2": 21}, "interband_ε2": {"0.5 eV": 101, "0.75 eV": 76, "1 eV": 48, "1.25 eV": 39, "1.5 eV": 31, "2 eV": 20, "3 eV": 8.8, "5 eV": 7.3}, "plasmonic_quality_−ε1/ε2_at_633_nm": 0.5, "colour_CIELAB": {"L*": 83, "a*": 0, "b*": 5, "C*": 5}, "sunlight_absorbed_by_an_opaque_piece_percent": 35, "daylight_through_a_10_nm_film_percent": 24, "width_of_hyperbolic_range_eV": 0.0, "absorption_of_a_small_sphere_in_water_um2_per_um3": {"400 to 700 nm": 19, "700 to 1350 nm": 4.0}, "mean_interband_ε2_from_800_to_2500_nm": 55}, "structure": {"cell": {"a": 6.148, "b": 16.015, "c": 7.618}, "sites": [["La", "8f", 0, 0.1097, 0.4087], ["Au", "8e", 0.25, 0.441, 0.25], ["Au", "8f", 0, 0.1814, 0.0198], ["Al", "4a", 0, 0, 0], ["Al", "8e", 0.25, 0.2705, 0.25]], "relaxed_in": "r²SCAN", "starting_structure": "a calculated one from the Alexandria database"}, "ground_state": {"method": "r²SCAN", "program": "dft", "energy_above_hull_meV_per_atom": 116, "magnetic_order": "none"}, "notes_on_the_results": {"notes": ["The free electrons' plasma energy is 2.85 eV (3.1 along a, 2.7 along b and 2.8 along c). The plasmon is given for light polarised along a, where the crystal conducts best. With the transitions between bands, the lowest plasmon lies at 12.57 eV, where that polarisation's ε₁ rises through zero and ε₂, with the free electrons' part, is 1.1.", "For light polarised along a, the ε₂ of the transitions between bands is already over 1 at 0.3 eV, the lowest energy that is looked at, so no onset is given. A clear window, in which it stays under 1 just above the plasmon, is looked for only where the plasmon lies under 5 eV.", "At 633 nm, depending on the polarisation, it reflects 65% along a, 61% along b and 70% along c, a contrast of 10 points by the unrounded values.", "The absorption of a small sphere of it in water has no strong, clear peak between 0.5 and 5 eV, but rises to 64 μm² per μm³ by 5 eV. The sphere's plasmon needs ε₁ near −3.5 and a small ε₂.", "From 4.34 eV to 5.11 eV, ε₁ is negative for one polarisation and positive for another, and that is the widest of several such stretches. But to count as hyperbolic it has to be larger in size than ε₂ in both, and no such range is 0.05 eV wide. Within that stretch it comes nearest at 4.71 eV, where ε is −0.71 + 6.8i along a, −1.3 + 6.7i along b and 1.2 + 6.5i along c."]}, "run_times": {"this_property": ["r²SCAN single point with independent-particle optics (18 atoms, 160 k-points, 80-point k-mesh for the optics, 264 bands, k·p interpolation between the k-points): 93 s on 16 vCPUs (Intel Xeon)."]}}